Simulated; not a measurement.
{"formula": "Pb2O3", "space_group": "P2_1/c", "property": "the band gap in the modified Becke–Johnson potential, a semilocal stand-in for a hybrid", "method": {"name": "the mBJ potential, starting from the crystal as relaxed in r²SCAN", "program": "VASP 6.6.1", "run_in": "mBJ", "in_general": "Tran and Blaha's potential (2009) is made for gaps. It is self-consistent on the ground state's structure and magnetic order, without spin–orbit coupling. In our tests against measured gaps, it erred by 0.2 eV without bias for 29 common s–p semiconductors, where r²SCAN was 0.55 too low. mBJ averaged 0.7 too low for wide-gap insulators, 0.4 for empty d shells and 1.3 for copper(I). Open d shells can be far off. VASP gives the potential and its levels, and our own scripts find the band edges.", "caveats": ["The authors of mBJ fitted its two parameters to the measured band gaps of 23 solids, and this crystal may have been among them."]}, "values": {"band_gap_in_mBJ_in_eV": 1.69, "excess_of_the_least_direct_gap_over_the_band_gap_in_mBJ_in_eV": 0.17}, "structure": {"cell": {"a": 7.601, "b": 5.673, "c": 7.879, "beta": 113.02}, "sites": [["Pb", "4e", 0.0871, 0.2457, 0.1165], ["Pb", "4e", 0.3876, 0.7423, 0.8499], ["O", "4e", 0.0629, 0.0697, 0.3584], ["O", "4e", 0.1907, 0.5899, 0.551], ["O", "4e", 0.3677, 0.1272, 0.7621]], "relaxed_in": "r²SCAN", "starting_structure": "a calculated one from the Materials Project"}, "notes_on_the_results": {"notes": ["Band gap in mBJ, by VASP, on the structure that r²SCAN gave: 1.69 eV, indirect, from a point near k = (0, 0.17, 0) to the zone-boundary point k = (0.5, 0, 0). The least direct gap is 1.85 eV, at the zone-boundary point k = (0.5, 0, 0). Here k is in the reciprocal axes of the conventional cell.", "The potential's strength c, which follows from the cell's mean of |∇ρ|/ρ, is 1.38. Becke and Johnson's own potential has c = 1.", "Band gap in r²SCAN itself, by our DFT code in the ground state: 1.41 eV, indirect, from a point near k = (0.06, 0.19, −0.06) to the zone-boundary point k = (0.5, 0, 0)."]}, "run_times": {"this_calculation": ["VASP, mBJ ground state and band-edge search (20 atoms, 36 k-points): 8.5 min on 16 vCPUs (AMD EPYC)."]}}